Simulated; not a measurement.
{"formula": "MnCoRhGe", "space_group": "F-43m", "property": "optical response and colour of a metal", "method": {"name": "r²SCAN", "program": "dft", "known_error": "In our tests on 21 metals, its reflectance near 633 nm missed the measured one by 4 percentage points in the median, but by 19 to 28 in copper, TiN and AuAl₂, and in an earlier test by 38 in VN."}, "notes": ["The spectrum is that of independent particles, without local fields or spin–orbit coupling. The free electrons' damping isn't calculated, but taken as 0.1 eV. The transitions between bands are smeared by 0.1 eV, and their lifetimes, which would smooth peaks and dips, are left out.", "A reflectance is a flat surface's at normal incidence, and the colour is that of its mirror reflection in daylight. They and ε are means over polarisations. The film is free-standing and has that mean ε, and the sunlight is AM1.5G. The sphere is far smaller than the wavelength, and a value for a range is a mean over photon energy. The dip is the lowest clear local minimum from 390 to 750 nm, and its place is only rough.", "These are the figures of the magnetic order that is given, and can change much with that order. The plasma energy and colour can be far off if the moments are false.", "The lowest plasmon is taken as the first energy at which ε₁ rises through zero with an ε₂ under 2, or under 5 if that zero is sharp. The strongest peak of energy loss can lie far higher. Over 8 eV ε₁ often grazes zero, so the plasmon can be many eV wide, and another zero could have counted. Its energy hasn't been tested against measurement.", "The remaining notes are on the crystal's structure and ground state.", "r²SCAN puts the magnetic metals Cr, Fe and Co too low in energy beside many of their compounds, so one that has been made can seem unstable, most of all where that element is among its competing phases.", "r²SCAN can give a metal moments that are too large, or that the real one lacks, and can choose the wrong order."], "values": {"unscreened_plasma_energy_of_free_electrons_eV": 5.04, "lowest_plasmon_eV": 18.96, "interband_onset_eV": null, "reflectance_percent": {"450 nm": 51, "550 nm": 47, "633 nm": 41, "650 nm": 41}, "permittivity_at_633_nm": {"ε1": 13, "ε2": 12}, "dip_in_reflectance": {"wavelength_nm": 420, "reflectance_percent": 41}, "interband_ε2": {"0.5 eV": 22, "0.75 eV": 6.4, "1 eV": 5.4, "1.25 eV": 8.0, "1.5 eV": 11, "2 eV": 13, "3 eV": 13, "5 eV": 11}, "colour_CIELAB": {"L*": 74, "a*": -6, "b*": -4, "C*": 7}, "sunlight_absorbed_by_an_opaque_piece_percent": 50, "daylight_through_a_10_nm_film_percent": 23, "absorption_of_a_small_sphere_in_water_um2_per_um3": {"400 to 700 nm": 10, "700 to 1350 nm": 8.7}, "mean_interband_ε2_from_800_to_2500_nm": 8.5}, "structure": {"cell": {"a": 5.894}, "sites": [["Mn", "4a", 0, 0, 0], ["Co", "4c", 0.25, 0.25, 0.25], ["Rh", "4d", 0.75, 0.75, 0.75], ["Ge", "4b", 0.5, 0.5, 0.5]], "relaxed_in": "r²SCAN", "starting_structure": "a calculated one from the Materials Cloud three-dimensional crystals database, as copied in the data set Massive Atomic Diversity"}, "ground_state": {"method": "r²SCAN", "program": "dft", "energy_above_hull_meV_per_atom": 24, "magnetic_order": "ferromagnetic"}, "notes_on_the_results": {"notes": ["The mean ε₁ first rises through zero at 1.14 eV, but with an ε₂ of 8.3 that is too damped to count as a plasmon. The lowest zero that is sharp, or has little loss, is the plasmon at 18.96 eV.", "Up to 8 eV, the mean ε₂ of the transitions between bands has local peaks of 27 at 2.5 eV and 20 at 3.4 eV. It is already over 1 at 0.3 eV, the lowest energy that is looked at, so no onset is given. A clear window, in which it stays under 1 just above the plasmon, is looked for only where the plasmon lies under 5 eV.", "Between 0.5 and 5 eV, a small sphere of it in water absorbs with its most prominent peak at 1.08 eV, where its cross-section for each volume is 14 μm² per μm³ and ε is −3.0 + 8.0i. By 5 eV that cross-section has risen further, to 43. The sphere's plasmon needs ε₁ near −3.5 and a small ε₂.", "The remaining notes are on the crystal's structure and ground state.", "The crystal lies 24 meV per atom above another structure of this formula, one from our own calculations in space group P4/nmm."]}, "run_times": {"this_property": ["r²SCAN single point with independent-particle optics (4 atoms, 16×16×16 k-mesh, 32 empty bands, spin-polarised): 2.1 min on 4 vCPUs (AMD EPYC)."]}}